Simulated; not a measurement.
{"formula": "Sc5InSi2", "space_group": "I4/mcm", "property": "electric field gradients and quadrupole couplings", "method": {"name": "r²SCAN", "program": "dft", "known_error": "In our tests on 74 crystals, none a known magnet or with a U, 83 quadrupole couplings lay typically 10% from the measured ones, but small ones can be far off, and in four salts with nearly degenerate d orbitals Fe's Mössbauer splittings were mostly 1.6 to 3 times too large."}, "notes": ["The gradients are for atoms at rest. Vzz is the tensor's principal value of largest size. A coupling is the size of eQVzz/h, for the isotope's tabulated quadrupole moment Q (Stone, IAEA, INDC(NDS)-0833, 2021). A site's number counts its element's sites in the structure's order.", "Spin–orbit coupling is left out, which can move the gradients at and beside In. In our tests it moved some heavy elements' by next to nothing, and Bi's in Bi₂Se₃ by over half.", "The gradients are those of the magnetic state, whose order, uneven filling of the orbitals or slight distortion can give a site a gradient or an asymmetry that the structure's symmetry forbids. Where it makes a site's atoms differ, the largest is given. An NQR line leaves out the hyperfine field of that order, which would split it."], "caution": "Some of these results are doubtful; see the notes after them.", "structure": {"cell": {"a": 7.207, "c": 12.987}, "sites": [["Sc", "4c", 0, 0, 0], ["Sc", "16l", 0.1648, 0.6648, 0.1387], ["In", "4a", 0, 0, 0.25], ["Si", "8h", 0.3684, 0.8684, 0]], "relaxed_in": "r²SCAN", "starting_structure": "a calculated one from the Alexandria database"}, "values": {"sites": {"Sc1": {"Vzz_1e21_V_per_m2": 4.36, "asymmetry": 0.0, "isotope": "45Sc", "quadrupole_coupling_size_MHz": 23.2, "highest_NQR_line_MHz": 4.97}, "Sc2": {"Vzz_1e21_V_per_m2": -0.53, "asymmetry": 0.76, "isotope": "45Sc", "quadrupole_coupling_size_MHz": 2.8, "highest_NQR_line_MHz": 0.562}, "In": {"Vzz_1e21_V_per_m2": 0.3, "asymmetry": 0.0, "Vzz_axis": "along c (towards a neighbouring Sc)", "isotope": "115In", "quadrupole_coupling_size_MHz": 5.51, "highest_NQR_line_MHz": 0.918}, "Si": {"Vzz_1e21_V_per_m2": 2.69, "asymmetry": 0.14}}}, "ground_state": {"method": "r²SCAN", "program": "dft", "energy_above_hull_meV_per_atom": 22, "magnetic_order": "ferromagnetic", "kind_of_order_is_decided_in_this_method": false}, "notes_on_the_results": {"notes": ["By Löwdin's projections, In's p orbital along the axis of Vzz holds 1.06 electrons, and the two across it 1.07 each on average. These counts move charge from anions to cations, so they compare only between sites with like neighbours, and to about 0.03 electron. In our tests an imbalance of under 0.2 electron followed the gradient poorly.", "At Sc1, Sc2 and Si, a coarser mesh of k-points may change the gradient by up to a quarter, or by 0.04 × 10²¹ V/m² where it is small.", "The remaining notes are on the crystal's structure and ground state.", "The magnetic order is undecided, since the lowest states are too close to rank with confidence. DFT often gives a metal weak moments that the real one lacks, so this one's may not be real."]}, "run_times": {"this_property": ["r²SCAN single point with electric field gradients, 2 runs (16 atoms, spin-polarised): 35 s (245 k-points) and 47 s (600 k-points) on 16 vCPUs (AMD EPYC).", "r²SCAN single point (16 atoms, 245 k-points, spin-polarised): 37 s on 16 vCPUs (AMD EPYC).", "Together these used 32 vCPU-minutes."]}}